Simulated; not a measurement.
{"material": "amorphous Si₀.₈Ta₀.₂O₁.₅₃N₀.₃₈ on GaSb", "family": "amorphous insulators on silicon, germanium and other cubic channels", "design": {"channel": "GaSb", "host": "Si", "guest": "Ta", "share": 0.2, "nitrogen": 0.2}, "what": "one cell of amorphous Si₀.₈Ta₀.₂O₁.₅₃N₀.₃₈", "formula": "Ta8N16O60Si32", "method": "Quenched from the melt with the learned potential PET-MAD, which also gave the vibrations, and relaxed with its cell in r²SCAN (our DFT code). The gap with vibrations is from one snapshot, so its difference from the gap at rest is noisy. A gap is at Γ. It passes over one filled level for every 20 anions, and up to as many empty ones that are spread over fewer than ten atoms. The optical permittivity is from r²SCAN in VASP.", "check_against_measurements": {"summary": "This method failed its check, against internal photoemission from one group on 12 channels and photoemission from seven groups on silicon. Between channels, a change in the insulator's conduction edge over the channel's valence edge was 0.68 eV off (root mean square), where 0.5 was allowed and predicting no change gives 0.70. A change of insulator was 0.69 eV off for electrons, against 0.64, and 0.87 for holes, against 0.92. Without silica, both were about twice as far off as predicting no change. Against internal photoemission, the conduction edges of insulators other than silica lay 0.5 eV too low on silicon, on average, and 0.5 eV too high on germanium. Barriers for holes were 0.7 eV too high on average, and Al₂O₃'s and HfO₂'s on silicon 0.9 to 2.3 eV too high. Nine of the alloy channels weren't compared, SiGe among them. The channel's gap, which the barrier for electrons subtracts, is unchecked, as are the density, the permittivity and the bonds.", "properties": {}}, "caveats": ["By our own rule, a cell is partly crystallised if its cations' strongest Bragg peak is over half a perfect crystal's. Glassy ones have 0.15 to 0.4 of it, and some lie between.", "The hybrid's gaps of these glasses can miss those of real films by about 2 eV either way. Silica's is 9.9 eV against a measured 8.9 (Afanas'ev and Stesmans, 2000)."], "quench_ps": 13.8, "partly_crystallised": false, "density_g_cm3": 3.725, "optical_permittivity_zz": 2.837, "gap_ev": {"r2scan": 3.848, "hse06": 4.875, "dielectric_dependent_pbe0": 6.705, "dielectric_dependent_pbe0_with_vibrations": 6.346}, "cations": {"Si": {"anions_around": 4.0, "median_bond_angstrom": 1.634}, "Ta": {"anions_around": 5.125, "median_bond_angstrom": 1.961}}, "largest_force_left_ev_angstrom": 0.035, "structure_from_learned_potential": {"lattice_angstrom": [[11.67, 0.0, 0.0], [0.0, 11.67, 0.0], [0.0, 0.0, 11.67]], "sites_fractional": [["O", 0.777, 0.0045, 0.9369], ["Ta", 0.1109, 0.8114, 0.504], ["O", 0.0221, 0.227, 0.1803], ["Si", 0.4834, 0.1179, 0.3706], ["Si", 0.0275, 0.9419, 0.1308], ["O", 0.8461, 0.4481, 0.1199], ["O", 0.7477, 0.6252, 0.6844], ["Si", 0.7778, 0.0338, 0.0735], ["Si", 0.3029, 0.7527, 0.9517], ["O", 0.4689, 0.1349, 0.2317], ["O", 0.7454, 0.8712, 0.7663], ["O", 0.4387, 0.7728, 0.5041], ["N", 0.2781, 0.647, 0.8505], ["O", 0.769, 0.4695, 0.5139], ["Si", 0.5209, 0.2624, 0.5745], ["N", 0.0049, 0.6085, 0.023], ["O", 0.6069, 0.6526, 0.0964], ["Si", 0.5886, 0.6447, 0.2343], ["O", 0.9538, 0.9491, 0.8011], ["O", 0.9825, 0.1584, 0.9157], ["O", 0.5191, 0.9812, 0.3823], ["Ta", 0.2046, 0.5451, 0.5506], ["O", 0.2974, 0.3794, 0.334], ["Si", 0.2207, 0.2999, 0.8764], ["O", 0.2463, 0.1392, 0.1826], ["O", 0.3055, 0.236, 0.7861], ["Si", 0.7338, 0.602, 0.5492], ["Si", 0.0434, 0.0038, 0.7135], ["O", 0.1655, 0.3977, 0.5159], ["Si", 0.0387, 0.5783, 0.332], ["O", 0.1315, 0.1965, 0.3683], ["Si", 0.4778, 0.6461, 0.5415], ["Si", 0.3623, 0.0628, 0.1729], ["O", 0.9746, 0.0955, 0.6344], ["N", 0.1029, 0.6356, 0.45], ["Si", 0.5302, 0.4741, 0.718], ["O", 0.0969, 0.9939, 0.0196], ["O", 0.3924, 0.3005, 0.5447], ["N", 0.4449, 0.79, 0.9806], ["O", 0.3238, 0.6958, 0.2943], ["Ta", 0.2546, 0.2598, 0.4584], ["O", 0.3547, 0.0394, 0.6744], ["Ta", 0.6501, 0.922, 0.2835], ["O", 0.6371, 0.4773, 0.8075], ["Si", 0.12, 0.1441, 0.2412], ["O", 0.4867, 0.9958, 0.8452], ["Si", 0.9451, 0.6791, 0.9076], ["Si", 0.1002, 0.6778, 0.113], ["O", 0.2248, 0.7076, 0.0579], ["O", 0.1592, 0.523, 0.7082], ["N", 0.7888, 0.8339, 0.3262], ["N", 0.6633, 0.9758, 0.139], ["Si", 0.7325, 0.1764, 0.4178], ["Si", 0.8143, 0.6948, 0.3394], ["O", 0.8289, 0.6717, 0.4778], ["O", 0.7169, 0.6162, 0.2833], ["O", 0.0525, 0.8055, 0.1457], ["O", 0.979, 0.887, 0.4391], ["N", 0.7651, 0.0422, 0.3796], ["Si", 0.2542, 0.1302, 0.7092], ["O", 0.9865, 0.45, 0.3653], ["O", 0.9413, 0.3718, 0.9533], ["O", 0.4996, 0.6045, 0.6731], ["O", 0.1928, 0.2022, 0.9725], ["N", 0.5449, 0.78, 0.279], ["O", 0.3952, 0.0288, 0.0424], ["O", 0.6329, 0.684, 0.8796], ["O", 0.2664, 0.4184, 0.9336], ["O", 0.4495, 0.565, 0.9664], ["Si", 0.7166, 0.5912, 0.8177], ["Si", 0.1651, 0.6532, 0.759], ["Si", 0.4879, 0.0422, 0.7129], ["N", 0.5854, 0.1987, 0.4495], ["O", 0.8941, 0.9681, 0.1191], ["O", 0.609, 0.6258, 0.4948], ["O", 0.3452, 0.9409, 0.2396], ["O", 0.9343, 0.6544, 0.2851], ["N", 0.7858, 0.2869, 0.3181], ["Si", 0.4114, 0.9327, 0.9439], ["Si", 0.8376, 0.9078, 0.8625], ["Si", 0.9743, 0.2822, 0.8533], ["Ta", 0.8691, 0.2857, 0.1638], ["O", 0.1929, 0.7137, 0.6338], ["N", 0.8421, 0.5731, 0.8911], ["O", 0.1997, 0.1788, 0.5922], ["O", 0.7573, 0.0844, 0.6876], ["O", 0.3546, 0.1337, 0.4155], ["N", 0.5009, 0.5348, 0.2714], ["N", 0.8273, 0.2322, 0.5251], ["O", 0.2333, 0.8625, 0.43], ["O", 0.1259, 0.587, 0.2211], ["O", 0.7882, 0.9012, 0.5557], ["O", 0.8802, 0.7972, 0.9347], ["Si", 0.7146, 0.9535, 0.6596], ["Si", 0.842, 0.9248, 0.4281], ["Si", 0.3494, 0.5186, 0.8815], ["Ta", 0.3975, 0.8282, 0.3472], ["N", 0.7893, 0.1784, 0.091], ["O", 0.0439, 0.6993, 0.8097], ["O", 0.2807, 0.8845, 0.9059], ["O", 0.5768, 0.9594, 0.6437], ["N", 0.3648, 0.5593, 0.4927], ["N", 0.1496, 0.0657, 0.7913], ["O", 0.4102, 0.4452, 0.7797], ["Si", 0.537, 0.6765, 0.9807], ["Si", 0.1089, 0.0979, 0.9298], ["O", 0.0734, 0.0129, 0.2415], ["O", 0.0977, 0.908, 0.6325], ["Si", 0.8603, 0.1706, 0.6538], ["Ta", 0.8621, 0.3693, 0.436], ["Si", 0.9042, 0.4974, 0.0037], ["Ta", 0.3553, 0.5317, 0.3227], ["O", 0.5734, 0.3838, 0.6212], ["O", 0.884, 0.2718, 0.7476], ["O", 0.0995, 0.3219, 0.809], ["O", 0.5297, 0.1727, 0.6824]]}, "structure_after_r2scan": {"lattice_angstrom": [[11.528, 0.052, 0.003], [0.052, 11.441, 0.093], [0.003, 0.093, 11.935]], "sites_fractional": [["O", 0.7742, 0.0027, 0.9399], ["Ta", 0.1113, 0.8149, 0.503], ["O", 0.0186, 0.2312, 0.1808], ["Si", 0.4804, 0.1222, 0.3695], ["Si", 0.0306, 0.9396, 0.127], ["O", 0.8385, 0.4538, 0.1182], ["O", 0.7529, 0.6299, 0.6833], ["Si", 0.7768, 0.0331, 0.0735], ["Si", 0.3072, 0.7532, 0.9505], ["O", 0.4695, 0.1411, 0.2331], ["O", 0.745, 0.8674, 0.7695], ["O", 0.4392, 0.7748, 0.5011], ["N", 0.2866, 0.6503, 0.8475], ["O", 0.7785, 0.4682, 0.5215], ["Si", 0.516, 0.2636, 0.5716], ["N", 0.0092, 0.6026, 0.0212], ["O", 0.6105, 0.6508, 0.0994], ["Si", 0.5896, 0.6429, 0.2346], ["O", 0.9514, 0.9474, 0.8014], ["O", 0.9793, 0.1523, 0.9147], ["O", 0.5173, 0.9825, 0.3819], ["Ta", 0.2078, 0.543, 0.5522], ["O", 0.2902, 0.3788, 0.3385], ["Si", 0.2167, 0.3015, 0.8724], ["O", 0.2464, 0.1487, 0.1794], ["O", 0.298, 0.241, 0.7777], ["Si", 0.7397, 0.6029, 0.5514], ["Si", 0.0403, 0.002, 0.7131], ["O", 0.1543, 0.3982, 0.5169], ["Si", 0.0443, 0.5804, 0.3316], ["O", 0.1263, 0.1927, 0.3655], ["Si", 0.4795, 0.6453, 0.5393], ["Si", 0.3639, 0.0691, 0.1712], ["O", 0.9706, 0.0977, 0.6373], ["N", 0.1087, 0.6374, 0.4475], ["Si", 0.5335, 0.4735, 0.7152], ["O", 0.0991, 0.9883, 0.016], ["O", 0.3844, 0.3002, 0.544], ["N", 0.4503, 0.7908, 0.9806], ["O", 0.3222, 0.6999, 0.2964], ["Ta", 0.2469, 0.2586, 0.4578], ["O", 0.3518, 0.0372, 0.6751], ["Ta", 0.6487, 0.924, 0.2831], ["O", 0.645, 0.4731, 0.7984], ["Si", 0.1193, 0.1459, 0.2388], ["O", 0.4857, 0.0031, 0.847], ["Si", 0.9519, 0.676, 0.9057], ["Si", 0.1046, 0.6717, 0.1101], ["O", 0.23, 0.7, 0.0535], ["O", 0.1731, 0.5191, 0.7093], ["N", 0.7875, 0.8358, 0.3307], ["N", 0.6619, 0.9758, 0.1402], ["Si", 0.7298, 0.181, 0.421], ["Si", 0.8156, 0.6942, 0.3415], ["O", 0.8345, 0.672, 0.4773], ["O", 0.7181, 0.6137, 0.2872], ["O", 0.0568, 0.8008, 0.1427], ["O", 0.977, 0.8915, 0.4401], ["N", 0.7622, 0.046, 0.3789], ["Si", 0.2495, 0.1306, 0.7063], ["O", 0.9908, 0.4498, 0.3615], ["O", 0.9307, 0.3623, 0.9614], ["O", 0.4988, 0.6064, 0.6703], ["O", 0.194, 0.1978, 0.965], ["N", 0.5447, 0.78, 0.2798], ["O", 0.3998, 0.0337, 0.0444], ["O", 0.6372, 0.6782, 0.8822], ["O", 0.2674, 0.4178, 0.9307], ["O", 0.4537, 0.561, 0.9693], ["Si", 0.7218, 0.5897, 0.8138], ["Si", 0.173, 0.6521, 0.7567], ["Si", 0.4854, 0.0418, 0.7145], ["N", 0.5803, 0.2028, 0.4488], ["O", 0.8953, 0.9662, 0.1168], ["O", 0.6133, 0.6256, 0.4967], ["O", 0.3445, 0.9459, 0.2383], ["O", 0.9377, 0.6583, 0.2861], ["N", 0.7879, 0.2916, 0.3239], ["Si", 0.4148, 0.9371, 0.9472], ["Si", 0.8358, 0.9063, 0.8647], ["Si", 0.9656, 0.2802, 0.8568], ["Ta", 0.8635, 0.2897, 0.1665], ["O", 0.1931, 0.7117, 0.6303], ["N", 0.8484, 0.5695, 0.8862], ["O", 0.1926, 0.1748, 0.5896], ["O", 0.752, 0.0835, 0.6923], ["O", 0.3498, 0.1331, 0.4132], ["N", 0.4989, 0.5326, 0.2717], ["N", 0.8226, 0.2312, 0.5284], ["O", 0.2341, 0.8717, 0.4314], ["O", 0.1302, 0.5832, 0.2205], ["O", 0.7843, 0.9022, 0.5575], ["O", 0.8838, 0.7944, 0.9362], ["Si", 0.7126, 0.9505, 0.6631], ["Si", 0.8374, 0.9272, 0.4313], ["Si", 0.3556, 0.5173, 0.8821], ["Ta", 0.3967, 0.8328, 0.3483], ["N", 0.785, 0.1801, 0.0959], ["O", 0.0502, 0.6969, 0.8087], ["O", 0.2828, 0.8896, 0.9106], ["O", 0.5729, 0.9535, 0.649], ["N", 0.3677, 0.5569, 0.4902], ["N", 0.1472, 0.0633, 0.7888], ["O", 0.418, 0.443, 0.784], ["Si", 0.5425, 0.6734, 0.9835], ["Si", 0.1088, 0.0928, 0.9249], ["O", 0.0772, 0.011, 0.2343], ["O", 0.0937, 0.9056, 0.6325], ["Si", 0.8539, 0.1728, 0.6573], ["Ta", 0.8695, 0.368, 0.4388], ["Si", 0.9024, 0.4951, 0.0036], ["Ta", 0.3527, 0.533, 0.3239], ["O", 0.5704, 0.3859, 0.6159], ["O", 0.8757, 0.2727, 0.7518], ["O", 0.09, 0.3285, 0.8148], ["O", 0.5271, 0.1733, 0.6787]]}, "run_times": ["r²SCAN and HSE06 on the channel's crystal in our DFT code (8 atoms): 64 s on 16 vCPUs (AMD EPYC).", "melt, quench and vibrations of the glass with PET-MAD, 6 runs (116 atoms): 1,273 to 3,053 s each on 4 vCPUs (AMD EPYC, Intel Xeon).", "r²SCAN relaxation of the glass in our DFT code, 6 runs (116 atoms): 181 to 275 s each on 16 vCPUs (AMD EPYC, Intel Xeon).", "levels of the glass in our DFT code, once with HSE06 and twice with dielectric-dependent PBE0, 6 runs (116 atoms): 162 to 408 s each on 16 vCPUs (AMD EPYC, Intel Xeon).", "melt and quench of the insulator on the channel with PET-MAD, 10 runs (273 atoms): 1,223 to 1,454 s each on 16 vCPUs (AMD EPYC).", "r²SCAN relaxation of the stack in our DFT code, 10 runs (273 atoms): 373 to 966 s each on 16 vCPUs (AMD EPYC, Intel Xeon)."]}